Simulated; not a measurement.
{"formula": "LaMg4Co", "space_group": "Pmma", "property": "surface energy and work function", "of": {"face": "(1 0 0)", "termination": "half a plane of LaMgCo, with Mg at 1.55 Å beneath it as cut"}, "method": {"name": "r²SCAN on a slab", "program": "dft", "known_error": "In our r²SCAN tests, work functions were 0.2 eV too low on average and up to 0.7 (37 faces of 16 crystals), and five elements' mean surface energies within 21% of measurement; compounds' are untested."}, "notes": ["The slab has no spin, so any moment that Co would take up at the face is left out.", "The surface stress is rough: in our test on one face of a metal, it went from 0.8 to 1.9 N/m with the mesh and the thickness.", "The cut leaves half of one plane on each side, and a face that ends in a whole plane can have very different values.", "The slab is bare and stoichiometric. A learned potential (PET-OMat) chose its cut and starting positions, from which r²SCAN relaxed it. A reconstruction may have been missed, and no other thickness was tried.", "The remaining notes are on the crystal's structure and ground state.", "r²SCAN puts the magnetic metals Cr, Fe and Co too low in energy beside many of their compounds, so one that has been made can seem unstable, most of all where that element is among its competing phases."], "caution": "Some of these results are doubtful; see the notes after them.", "structure": {"cell": {"a": 8.185, "b": 4.617, "c": 7.195}, "sites": [["La", "2e", 0.25, 0, 0.4427], ["Mg", "2a", 0, 0, 0], ["Mg", "2f", 0.25, 0.5, 0.0421], ["Mg", "4j", 0.0601, 0.5, 0.7086], ["Co", "2e", 0.25, 0, 0.7543]], "relaxed_in": "r²SCAN", "starting_structure": "a calculated one from the Alexandria database", "slab": {"atoms": 48, "thickness_A": 16.4, "surface_cell": {"a": 7.2, "b": 9.23, "gamma": 90.0}}}, "values": {"surface_energy_J_per_m2": 0.84, "work_function_eV": 3.01, "tensile_surface_stress_averaged_over_directions_N_per_m": 1.0, "outer_atoms_move_out_from_slab_middle_A": {"La": -0.42, "Mg": -0.35, "Co": -1.8}}, "ground_state": {"method": "r²SCAN", "program": "dft", "energy_above_hull_meV_per_atom": 100, "magnetic_order": "none"}, "notes_on_the_results": {"notes": ["Relaxing forms new Mg–Mg bonds of 3.12 Å in place of severed ones.", "It moves Co atoms by up to 2.9 Å, so the values are of a face that has rearranged, and may no longer end as it was cut.", "The cut breaks 15.1 La–Mg (3.38 to 3.69 Å), 15.1 Mg–Mg (2.86 to 3.11 Å) and 12.0 Mg–Co (2.70 to 3.10 Å) bonds per nm², for the two new faces together."]}, "run_times": {"this_property": ["The learned potential PET-OMat, first guess at the structure, which DFT may not use (12 atoms): 8 s on 4 vCPUs (AMD EPYC).", "The learned potential PET-OMat, screening and relaxations of candidate slabs, 3 runs (at most 112 atoms): from 47 s (1 face) to 6.5 min (12 faces) on 16 vCPUs, summing to 8.4 min.", "r²SCAN relaxation in a fixed cell, 4 runs (cell with vacuum): from 41 s (24 atoms, 40 k-points, 4 steps) to 2.4 min (48 atoms, 24 k-points, 7 steps) on 16 vCPUs, summing to 5.1 min.", "r²SCAN single point, 8 runs: from 12 s (12 atoms, 840 k-points) to 2.0 min (48 atoms, 48 k-points, cell with vacuum) on 16 vCPUs, summing to 6.1 min.", "Together these used 5.2 vCPU-hours.", "These runs were for 4 cuts of its faces together."]}}